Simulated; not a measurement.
{"formula": "TaSn2", "space_group": "Fddd", "property": "electric field gradients and quadrupole couplings", "method": {"name": "r²SCAN", "program": "dft", "known_error": "In our tests on 74 crystals, 83 quadrupole couplings of various elements lay typically 10% from the measured ones, and within 25% four times in five, though small ones can be far off."}, "notes": ["The gradients are for atoms at rest. Vzz is the tensor's principal value of largest size. A coupling is the size of eQVzz/h, for the isotope's tabulated quadrupole moment Q (Stone, IAEA, INDC(NDS)-0833, 2021). A site's number counts its element's sites in the structure's order.", "Spin–orbit coupling is left out, which can move the gradients at and beside Ta and Sn. In our tests it moved some heavy elements' by next to nothing, and Bi's in Bi₂Se₃ by over half.", "The remaining notes are on the crystal's structure and ground state.", "r²SCAN puts grey tin, the reference for Sn, about 0.1 eV per atom too far below white tin, the metal (against the real difference in Mehl et al., arXiv:2010.07168). So a metal's formation energy can be about 0.1 eV too high for each Sn atom, as our fit to measured intermetallics also finds, with a wide scatter. That changes its energy above the hull only where elemental Sn is a competing phase."], "caution": "Some of these results are doubtful; see the notes after them.", "values": {"sites": {"Ta": {"Vzz_1e21_V_per_m2": -28.9, "asymmetry": 0.1, "Vzz_axis": "towards a neighbouring Ta", "isotope": "181Ta", "quadrupole_coupling_size_MHz": 2211, "highest_NQR_line_MHz": 473}, "Sn1": {"Vzz_1e21_V_per_m2": -29.0, "asymmetry": 0.55}, "Sn2": {"Vzz_1e21_V_per_m2": -23.9, "asymmetry": 0.54}}}, "structure": {"origin_choice": 2, "cell": {"a": 5.68, "b": 9.809, "c": 19.26}, "sites": [["Ta", "16g", 0.125, 0.125, 0.2526], ["Sn", "16f", 0.125, 0.2928, 0.125], ["Sn", "16g", 0.125, 0.125, 0.5436]], "relaxed_in": "r²SCAN", "starting_structure": "a measured one from the Crystallography Open Database"}, "ground_state": {"method": "r²SCAN", "program": "dft", "energy_above_hull_meV_per_atom": 47, "magnetic_order": "none"}, "notes_on_the_results": {"notes": ["By Löwdin's projections, Ta's d orbitals hold 4.25 electrons, and dxy + dx²−y² − (dxz + dyz)/2 − dz² is −0.13, with z along the axis of Vzz. These counts move charge from anions to cations, so they compare only between sites with like neighbours, and to about 0.03 electron. A positive imbalance makes Vzz more positive, but uneven p orbitals, which aren't counted, often outweigh it.", "At Sn1 and Sn2, a coarser mesh of k-points may change the gradient by up to a quarter, or by 0.04 × 10²¹ V/m² where it is small."]}, "run_times": {"this_property": ["r²SCAN single point with electric field gradients (12 atoms, 768 k-points): 19 s on 16 vCPUs (Intel Xeon).", "r²SCAN single point with electric field gradients (12 atoms, 324 k-points): 35 s on 4 vCPUs (Intel Xeon).", "r²SCAN single point (12 atoms, 324 k-points): 37 s on 4 vCPUs (AMD EPYC).", "Together these used 9.9 vCPU-minutes."]}}